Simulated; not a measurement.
{"formula": "Zn7Ga12Al", "space_group": "R-3", "property": "optical response and colour of a metal", "method": {"name": "r²SCAN", "program": "dft", "known_error": "In our tests on 21 metals, its reflectance near 633 nm missed the measured one by 4 percentage points in the median, but by 19 to 28 in copper, TiN and AuAl₂, and in an earlier test by 38 in VN."}, "notes": ["The spectrum is that of independent particles, without local fields or spin–orbit coupling. The free electrons' damping isn't calculated, but taken as 0.1 eV. The transitions between bands are smeared by 0.1 eV, and their lifetimes, which would smooth peaks and dips, are left out.", "A reflectance is a flat surface's at normal incidence, and the colour is that of its mirror reflection in daylight. They and ε are means over polarisations. The film is free-standing and has that mean ε, and the sunlight is AM1.5G. The sphere is far smaller than the wavelength, and a value for a range is a mean over photon energy.", "The lowest plasmon is taken as the first energy at which ε₁ rises through zero with an ε₂ under 2, or under 5 if that zero is sharp. The strongest peak of energy loss can lie far higher. Over 8 eV ε₁ often grazes zero, so the plasmon can be many eV wide, and another zero could have counted. Its energy hasn't been tested against measurement."], "caution": "The crystal's structure or ground state is in some doubt; see the notes after the results.", "structure": {"cell": {"a": 10.889, "c": 10.253}, "sites": [["Zn", "3a", 0, 0, 0], ["Zn", "18f", 0.0522, 0.5013, 0.1733], ["Ga", "18f", -0.0407, 0.2037, 0.0896], ["Ga", "18f", -0.0109, 0.1412, 0.7251], ["Al", "3b", 0, 0, 0.5]], "relaxed_in": "r²SCAN", "starting_structure": "a calculated one from the Alexandria database"}, "values": {"unscreened_plasma_energy_of_free_electrons_eV": 6.16, "least_unscreened_plasma_energy_over_polarisations_eV": 6.01, "polarisation_of_plasmon_and_onset": "none, as they are those of the mean ε", "lowest_plasmon_eV": 13.44, "interband_onset_eV": null, "reflectance_percent": {"450 nm": 85, "550 nm": 85, "633 nm": 84, "650 nm": 84}, "permittivity_at_633_nm": {"ε1": -41, "ε2": 31}, "interband_ε2": {"0.5 eV": 241, "0.75 eV": 147, "1 eV": 94, "1.25 eV": 70, "1.5 eV": 53, "2 eV": 29, "3 eV": 9.1, "5 eV": 2.1}, "plasmonic_quality_−ε1/ε2_at_633_nm": 1.3, "colour_CIELAB": {"L*": 94, "a*": 0, "b*": -1, "C*": 1}, "sunlight_absorbed_by_an_opaque_piece_percent": 15, "daylight_through_a_10_nm_film_percent": 9, "width_of_hyperbolic_range_eV": 0.0, "absorption_of_a_small_sphere_in_water_um2_per_um3": {"400 to 700 nm": 4.5, "700 to 1350 nm": 1.3}, "mean_interband_ε2_from_800_to_2500_nm": 110}, "ground_state": {"method": "r²SCAN", "program": "dft", "energy_above_hull_meV_per_atom": 108, "magnetic_order": "none"}, "notes_on_the_results": {"notes": ["The free electrons' plasma energy is 6.16 eV (6.2 across c and 6.0 along c). With the transitions between bands, the lowest plasmon lies at 13.44 eV, where the mean ε₁ rises through zero and ε₂, with the free electrons' part, is 0.29.", "The mean ε₂ of the transitions between bands is already over 1 at 0.3 eV, the lowest energy that is looked at, so no onset is given. A clear window, in which it stays under 1 just above the plasmon, is looked for only where the plasmon lies under 5 eV.", "At 633 nm, depending on the polarisation, it reflects 85% across c and 82% along c, a contrast of 3 points.", "The absorption of a small sphere of it in water has no strong, clear peak between 0.5 and 5 eV, but rises to 53 μm² per μm³ by 5 eV. The sphere's plasmon needs ε₁ near −3.5 and a small ε₂.", "The remaining notes are on the crystal's structure and ground state.", "The crystal's relaxation moved far from the starting structure."]}, "run_times": {"this_property": ["r²SCAN single point with independent-particle optics (20 atoms, 160 k-points, 227 bands, k·p interpolation between the k-points): 28 s on 16 vCPUs (AMD EPYC)."]}}